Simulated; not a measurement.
{"formula": "Mg2InTi3S8", "space_group": "R-3m", "property": "altermagnetism and spin splitting", "method": {"name": "r²SCAN", "program": "dft", "known_error": "Its classing of a given order agreed with a second analysis for all 137 antiferromagnets in our tests, so it is as sure as the calculated order and structure."}, "notes": ["The remaining notes are on the crystal's structure and ground state.", "r²SCAN can give a metal moments that are too large, or that the real one lacks, and can choose the wrong order."], "caution": "The crystal's structure or ground state is in some doubt; see the notes after the results.", "structure": {"cell": {"a": 7.337, "c": 18.586}, "sites": [["Mg", "6c", 0, 0, 0.373], ["In", "3a", 0, 0, 0], ["Ti", "9d", 0.5, 0, 0.5], ["S", "6c", 0, 0, 0.2407], ["S", "18h", 0.1577, 0.8423, 0.0907]], "relaxed_in": "r²SCAN", "starting_structure": "a calculated one from the Materials Project"}, "values": {"is_altermagnet": false, "largest_spin_moment_within_a_sphere_μB": 0.77}, "ground_state": {"method": "r²SCAN", "program": "dft", "energy_above_hull_meV_per_atom": 70, "magnetic_order": "antiferromagnetic", "kind_of_order_is_decided_in_this_method": false}, "notes_on_the_results": {"notes": ["In the calculated order, spins are opposed in 2/3 of the Ti–Ti pairs at 3.67 Å. The real crystal's pattern can be another.", "It isn't an altermagnet, since a translation takes one spin's atoms to the other's, which makes the two spins' bands the same at every k-point. None of the orders that were searched is one.", "The remaining notes are on the crystal's structure and ground state.", "The magnetic order is undecided, since the lowest states are too close to rank with confidence.", "In its magnetic order, a distortion strains the crystal by up to 0.6% and shifts atoms by up to 0.06 Å, which is averaged out in the structure that is given.", "The ground state's bands, in r²SCAN, touch or overlap only slightly, and that functional can close a real gap."]}}